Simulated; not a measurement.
{"formula": "Ag6Mo10O33", "space_group": "P-1", "property": "point defect", "of": {"defect": "interstitial H"}, "method": {"name": "HSE06 supercell at one k-point, with the atoms held where r²SCAN left them after a search in PBEsol, and corrected for its size", "program": "VASP 6.6.1, with our DFT code for the band gap and the permittivities, and pydefect 0.10.1 for the correction"}, "notes": ["Charges from +1 to −1 were calculated, in a supercell of 98 atoms whose images lie 9.5 Å apart. There, at one mean-value k-point, away from Γ, VASP relaxed 13 defect structures with PBEsol, and then, with r²SCAN, the best at each charge that the defect held. A relaxation stops, often at its first step in the second functional, once it is predicted to gain under 4 meV more in the first or 8 meV in the second, and that gain is counted. One that runs out of steps may have up to 50 meV left. The size correction (after Kumagai and Oba) uses a static permittivity of 12 to 30 by axis.", "Only its likeliest places were calculated, so a lower one may have been missed. Only the nearest neighbours are listed, so longer bonds may be left out.", "In such a compound of Mo, HSE06's gap may be too wide as well as too narrow, and the levels' depths err with it.", "The remaining notes are on the crystal's structure and ground state.", "r²SCAN puts Cu's and Ag's filled d levels too high, so such a compound's gap is typically 0.8 to 1.5 eV too narrow, and can close."], "caution": "Some of these results are doubtful; see the notes after them.", "structure": {"cell": {"a": 7.527, "b": 8.18, "c": 11.269, "alpha": 83.68, "beta": 77.36, "gamma": 74.75}, "sites": [["Ag", "2i", 0.1606, 0.478, 0.2098], ["Ag", "2i", 0.347, 0.0146, 0.2474], ["Ag", "2i", 0.494, 0.4472, 0.7621], ["Mo", "2i", 0.0678, 0.7647, 0.5074], ["Mo", "2i", 0.1505, 0.2041, 0.97], ["Mo", "2i", 0.182, -0.0007, 0.6842], ["Mo", "2i", 0.2904, 0.797, 0.9836], ["Mo", "2i", 0.4348, 0.2281, 0.4922], ["O", "1a", 0, 0, 0], ["O", "2i", 0.0302, 0.0115, 0.3764], ["O", "2i", 0.0373, 0.6201, 0.6264], ["O", "2i", 0.0993, 0.1713, 0.7742], ["O", "2i", 0.1054, 0.6686, 0.0218], ["O", "2i", 0.1787, 0.2122, 0.1181], ["O", "2i", 0.1778, 0.6512, 0.3814], ["O", "2i", 0.1864, 0.1756, 0.5188], ["O", "2i", 0.215, 0.8273, 0.7879], ["O", "2i", 0.2574, 0.3539, 0.8887], ["O", "2i", 0.2937, 0.8242, 0.5303], ["O", "2i", 0.327, 0.8006, 0.1301], ["O", "2i", 0.3484, 0.0065, 0.9208], ["O", "2i", 0.3915, 0.3826, 0.5917], ["O", "2i", 0.4049, 0.3306, 0.3531], ["O", "2i", 0.4432, 0.0148, 0.6216], ["O", "2i", 0.4839, 0.6509, 0.9147]], "relaxed_in": "r²SCAN", "starting_structure": "a calculated one from the Materials Project"}, "values": {"host_band_gap_eV": 3.12, "stable_charges": [1, 0], "further_charges_may_be_stable": true, "transition_levels": [{"charges": "+1/0", "above_valence_band_eV": 2.01, "below_conduction_band_eV": 1.11}]}, "ground_state": {"method": "r²SCAN", "program": "our DFT code", "energy_above_hull_meV_per_atom": 15, "magnetic_order": "none"}, "notes_on_the_results": {"notes": ["VASP then ran HSE06 on two of the defect's structures and on the perfect cell, with the atoms held. Those are the states that were stable in r²SCAN or might become so, and the hybrid hasn't tested any other charge. The valence-band top is the perfect cell's highest level, moved by r²SCAN's step from its k-point to the true top, and the gap of 3.1 eV is HSE06's by our DFT code.", "As the Fermi level rises through the gap, the defect's charge goes from +1 to 0. (+1/0) lies 2.01 eV above the valence-band top and 1.11 eV below the conduction-band bottom. No negative state was found to be stable in the gap (but no starting structure put a second electron into the first one's distortion).", "Counting from the valence-band top, the study from r²SCAN's energies, in the same gap, has (+1/0) at 2.03 eV. That study's energy at a charge of 0 isn't plain r²SCAN's, whose self-interaction tends to spread a carrier. The trapped electron's energy is taken from its orbital, as calculated in the same structure without that carrier.", "At a charge of +1, it has 1 O at 1.05 Å. At a charge of 0, with one unpaired electron and 82% of the atoms' spin on one Mo, it has 1 O at 0.99 Å.", "At a charge of 0, HSE06 leaves a force of 1.2 eV/Å, net of any in the perfect cell, on an atom, so that state might gain up to some tenths of an eV by relaxing. With self-interaction taken out, the study in r²SCAN traps an electron 1.09 eV from the conduction-band bottom, at a charge of 0. Methods can differ by half an eV or more on such a carrier, even on one structure."], "on_the_method": {"known_error": "This sort of defect wasn't checked systematically, but donors' levels deeper than 0.1 eV were 0.3 eV from measured ones on average, and anion vacancies' 0.5 eV."}}, "run_times": {"this_property": ["Our DFT code, r²SCAN single point (49 atoms, 18 k-points): 11 s on 16 vCPUs (AMD EPYC).", "Our DFT code, HSE06 single point with band energies (49 atoms, 18 k-points, bands at 4 k-points): 8.1 min on 32 vCPUs (AMD EPYC).", "Our DFT code, r²SCAN single point with band energies (49 atoms, 32 k-points, bands at 4 k-points): 18 s on 16 vCPUs (AMD EPYC).", "Our DFT code, r²SCAN DFPT Γ-point phonons, permittivity and Born charges with their ground state (49 atoms, 32 k-points, further k-points of its own for the field's response): 8.8 min on 16 vCPUs (AMD EPYC).", "Our DFT code, r²SCAN DFPT Γ-point phonons with their ground state (49 atoms, 96 k-points): 34 min on 16 vCPUs (AMD EPYC).", "pydefect, finite-size charge corrections, 19 runs: 2 to 6 s each on 4 vCPUs, summing to 67 s.", "Its runs, timed or not, include those on the perfect crystal, and the semilocal search for the defect's structures."]}}